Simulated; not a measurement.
{"formula": "Al2W3O12", "space_group": "Pbcn", "property": "relaxed structure and ground state", "method": {"name": "revPBE", "program": "dft", "in_general": "The crystal is relaxed with density functional theory in a plane-wave PAW code, using revPBE, a GGA functional, with spin. DFT starts from a learned potential's guess (PET-MAD or PET-OMat) where that lies near the starting structure, and from the starting structure too where the guess goes far. A few collinear magnetic orders are tried wherever a moment survives, and the relaxation keeps the starting symmetry unless such an order lowers it. All this is at 0 K, for perfectly ordered crystals, without zero-point energy, spin–orbit coupling, a Hubbard U or long-range dispersion forces."}, "structure": {"cell": {"a": 12.965, "b": 9.239, "c": 9.316}, "sites": [["Al", "8d", 0.1177, 0.2502, 0.0316], ["W", "4c", 0, 0.5275, 0.25], ["W", "8d", 0.1442, 0.1088, 0.3866], ["O", "8d", 0.024, 0.1861, 0.4393], ["O", "8d", 0.0706, 0.3607, 0.8713], ["O", "8d", 0.0891, 0.4154, 0.1542], ["O", "8d", 0.1397, 0.0827, 0.9142], ["O", "8d", 0.1616, 0.1444, 0.1991], ["O", "8d", 0.2455, 0.1866, 0.4921]], "relaxed_in": "revPBE", "starting_structure": "a calculated one from the Materials Project", "before_relaxation": {"space_group": "Pbcn", "cell": {"a": 12.608, "b": 9.087, "c": 9.165}, "sites": [["Al", "8d", 0.1197, 0.2502, 0.035], ["W", "4c", 0, 0.524, 0.25], ["W", "8d", 0.1449, 0.1025, 0.3806], ["O", "8d", 0.02, 0.1808, 0.4262], ["O", "8d", 0.0644, 0.365, 0.8827], ["O", "8d", 0.0966, 0.4091, 0.1653], ["O", "8d", 0.14, 0.0914, 0.9075], ["O", "8d", 0.1708, 0.1366, 0.1924], ["O", "8d", 0.2445, 0.1818, 0.4933]]}}, "values": {"volume_Å3_per_atom": 16.41, "density_g_per_cm3": 4.75, "formation_energy_eV_per_atom": -2.322, "band_gap_eV": 4.44, "least_direct_gap_eV": 4.48, "magnetic_order": "none"}, "notes_on_the_results": {"notes": ["Relaxed Al₂W₃O₁₂: space group Pbcn, 68 atoms in the primitive cell, 16.41 Å³ per atom, 4.75 g/cm³", "Neighbours: Al has 6 O at 1.90 to 1.95 Å [AlO₆ octahedron]. W1 and W2 have 4 O at 1.78 to 1.79 Å [WO₄ tetrahedron]. O1, O2, O3, O4, O5 and O6 have 1 W at 1.78 to 1.79 Å and 1 Al at 1.90 to 1.95 Å (W–O–Al 148 to 170°). The shortest Al–W distance is 3.57 Å.", "Formation energy: −2.322 eV per atom, from fcc Al (space group Fm-3m), bcc W (space group Im-3m) and O₂ molecules.", "Magnetism: no moments survive from a start with parallel spins.", "Band gap (revPBE): 4.44 eV, indirect, from Γ to a point near k = (0, 0.42, 0). At their nearest, the two edges' k-points lie 0.28 Å⁻¹ apart. The least direct gap is 4.48 eV, at Γ. Here k is in the reciprocal axes of the conventional cell."]}, "run_times": {"this_calculation": ["The learned potential PET-MAD, first guess at the structure, which DFT may not use (68 atoms): 32 s on 4 vCPUs (AMD EPYC).", "revPBE single point, 2 runs (68 atoms): 16 s (8 k-points, spin-polarised) and 57 s (36 k-points) on 16 vCPUs (AMD EPYC).", "revPBE relaxation (68 atoms, 8 k-points, 6 steps): 17 s on 16 vCPUs (AMD EPYC).", "revPBE single point with band energies, 3 runs (68 atoms, 8 k-points): from 13 s (bands at 7 k-points) to 38 s (bands at 48 k-points) on 16 vCPUs (AMD EPYC), summing to 66 s.", "Together these used 44 vCPU-minutes."]}}